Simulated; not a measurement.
{"formula": "La2O2Te", "space_group": "I4/mmm", "property": "the gap in a hybrid made for molecules, with unscreened exchange at long range", "method": {"name": "a long-range corrected hybrid, starting from the crystal as relaxed in r²SCAN", "program": "dft", "settings": {"hybrid": "CAM-B3LYP"}, "run_in": "CAM-B3LYP", "as_run": ["The DFT code calculated the crystal as relaxed in r²SCAN, with no atom moved, in CAM-B3LYP, which has 19% exact exchange at short range and 65% at long range, with parameters fitted to molecules."], "in_general": "CAM-B3LYP (Yanai et al., 2004) and LC-ωPBE (Vydrov and Scuseria, 2006) lack a crystal's screening. Spin–orbit coupling and zero-point motion are left out. Allowing for those, in our tests CAM-B3LYP's gaps were 1 to 3 eV too wide in semiconductors and main-group oxides, and LC-ωPBE's 4 to 5, reaching 5 and 7 with partly filled d shells. CAM-B3LYP was within about 1 eV in alkali halides and alkaline-earth fluorides. The DFT code gives the levels and the moments. Our own scripts find the band edges, taking levels between the k-mesh's points from a like hybrid of shorter range.", "caveats": ["Spin–orbit coupling, which is left out, may narrow this gap. In our tests on 257 tellurides, pooled over methods from PBE and r²SCAN to hybrids and G₀W₀, it took 0.2 eV off the gap in the median, and up to 0.6."]}, "notes": ["The DFT code calculated the crystal as relaxed in r²SCAN, with no atom moved, in CAM-B3LYP, which has 19% exact exchange at short range and 65% at long range, with parameters fitted to molecules."], "structure": {"cell": {"a": 4.131, "c": 13.159}, "sites": [["La", "4e", 0, 0, 0.3409], ["O", "4d", 0, 0.5, 0.25], ["Te", "2a", 0, 0, 0]], "relaxed_in": "r²SCAN", "starting_structure": "a measured one from the Crystallography Open Database"}, "values": {"band_gap_by_CAM-B3LYP_in_eV": 5.52}, "notes_on_the_results": {"notes": ["Band gap (CAM-B3LYP): 5.52 eV, indirect, from a point near k = (0.3, 0, 0) to a point near k = (0.4, 0.4, 1). The least direct gap is 5.81 eV, at the zone-boundary point k = (0, 0, 1). Spin–orbit coupling, which is left out, may narrow this gap. In our tests on 257 tellurides, pooled over methods from PBE and r²SCAN to hybrids and G₀W₀, it took 0.2 eV off the gap in the median, and up to 0.6. r²SCAN's own gap is 2.46 eV, from a point near k = (0.3, 0, 0) to the zone-boundary point k = (0, 0, 1), and its least direct gap is 2.58 eV. Here k is in the reciprocal axes of the conventional cell."]}, "run_times": {"this_calculation": ["CAM-B3LYP single point (5 atoms, 147 k-points): 40 s on 16 vCPUs (Intel Xeon).", "The DFT code, double-range-separated hybrid single point with band energies (5 atoms, 147 k-points, bands at 6 k-points): 72 s on 16 vCPUs (Intel Xeon).", "Together these used 30 vCPU-minutes."]}}